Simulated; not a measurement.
{"conductor": "Mo (bcc)", "boundary": "Σ5 (110)/(7-10)[001] asymmetric tilt boundary", "disorientation_deg": 36.9, "series": ["The resistance of grain boundaries in Mo (bcc): the misorientation of the (310) twin, on other planes through [001]", "The resistance of the Σ5 (110)/(7-10)[001] asymmetric tilt boundary in cubic conductors"], "method": "Landauer transmission at zero bias between two semi-infinite perfect crystals, from plane-wave PAW DFT in our DFT code, in r²SCAN, PBEsol and LAK (the meta-GGA of Lebeda, Aschebrock and Kümmel), all on one structure. The junction's potential comes from a slab of 116 atoms, with about 15 Å or more of each crystal, k-points that span 38 Å or more, a Gaussian smearing of 0.1 eV and no search for lower electronic states. In r²SCAN and PBEsol the program then solved that slab again with Fermi–Dirac occupations at 300 K, on k-points that it chose for an error of 1% in the resistance (612 inequivalent ones in r²SCAN, where the table of runs counts the first run's). Each crystal's potential comes from a bulk run of its own. The plane waves fade out smoothly around 450 eV in r²SCAN, 300 eV in PBEsol and 570 eV in LAK. The conductance per area, G, is averaged over the electrons' energies at 300 K, with the atoms at rest, and is summed over 1,338 inequivalent k-points in r²SCAN, which the program refined. With G₁ and G₂ the perfect crystals' ballistic conductances, the specific resistance is 1/G − (1/G₁ + 1/G₂)/2, a formula that takes the arriving electrons' directions to be randomised. 1 fΩ m² is 10⁻¹⁵ Ω m². In LAK we left out the program's second self-consistent run, at 300 K and on refined k-points.", "structure_found_by": "The clean boundary is flat, ordered and at 0 K. 1,434 trials on interatomic potentials, ranked by the learned potential PET-MAD, proposed its forms. r²SCAN relaxed the best in a periodic bicrystal, whose boundaries are about 15 Å apart, and this is the lowest that ended soundly, or the simplest that ties with it. It was then set between two perfect crystals at r²SCAN's lattice, which were held at the offset of that bicrystal's grains, and r²SCAN relaxed the 21 Å between them again, in a slab with about 7 Å or more of each.", "tests": "On 15 ordered grain boundaries in 11 conductors, 25 Å of each crystal in the slab changed the resistance by at most 0.5%. Relaxing a region about 10 Å thicker around each of those boundaries changed its resistance by at most 2%. As a second code, SIESTA with TBtrans repeated 200 of our smaller ordered boundaries in PBEsol, on the same structures and by the same formula. Of those, 95 had a guest, and 183 were drawn at random. It gave no result on 2 more. Our DFT code's whole resistance differed from SIESTA's by a median 1.3%, and by at most 20%.", "lab_check": "This method missed its lab check. As a share of what measured polycrystals show for each boundary crossed, which is itself uncertain by up to twofold, the median resistance of clean coincidence boundaries was about 90% in Al, 20% in Cu and 20% in Ni. Against less certain measurements it was about 50% in Au and 80% in Mo. Aluminium's coherent twin resisted 9 times as much as in its one measurement, in each of two programs. Earlier studies by this method missed too, as real boundaries in bulk metals resisted more than the calculated ones.", "results": {"r²SCAN": {"specific_resistance_fOhm_m2": 1.06, "conductance_per_fOhm_m2": 0.5268, "perfect_crystal's_ballistic_conductance_per_fOhm_m2": {"lower grain": 1.16, "upper grain": 1.23}, "percent_of_channels_reflected": {"lower grain": 54.4, "upper grain": 57.3}, "percent_that_must_reflect_for_want_of_a_channel_at_the_same_wavevector_of_this_cell": {"lower grain": 5.0, "upper grain": 11.0}, "program's_estimate_of_the_k_sum's_error_in_the_conductance_percent": 0.8}, "PBEsol": {"specific_resistance_fOhm_m2": 1.01, "conductance_per_fOhm_m2": 0.5491, "perfect_crystal's_ballistic_conductance_per_fOhm_m2": {"lower grain": 1.2, "upper grain": 1.27}, "percent_of_channels_reflected": {"lower grain": 54.2, "upper grain": 56.9}, "percent_that_must_reflect_for_want_of_a_channel_at_the_same_wavevector_of_this_cell": {"lower grain": 5.0, "upper grain": 11.0}, "program's_estimate_of_the_k_sum's_error_in_the_conductance_percent": 0.8}, "LAK": {"specific_resistance_fOhm_m2": 1.12, "conductance_per_fOhm_m2": 0.5027, "perfect_crystal's_ballistic_conductance_per_fOhm_m2": {"lower grain": 1.11, "upper grain": 1.2}, "percent_of_channels_reflected": {"lower grain": 54.7, "upper grain": 57.9}, "percent_that_must_reflect_for_want_of_a_channel_at_the_same_wavevector_of_this_cell": {"lower grain": 4.0, "upper grain": 11.0}, "program's_estimate_of_the_k_sum's_error_in_the_conductance_percent": 0.8}}, "range_across_methods_as_percent_of_their_mean": 10.2, "resistivity_that_one_such_boundary_across_a_line_every_10_nm_would_add_uOhm_cm": {"r²SCAN": 10.6, "PBEsol": 10.1, "LAK": 11.2}, "copper_calculated_likewise": {"boundary": "Σ5 (210)[001] symmetric tilt boundary", "specific_resistance_fOhm_m2": {"r²SCAN": 0.142, "PBEsol": 0.14, "LAK": 0.146}, "this_boundary's_over_that": {"r²SCAN": 7.5, "PBEsol": 7.2, "LAK": 7.7}}, "the_boundary": {"about": "In r²SCAN, for the clean boundary in the periodic bicrystal. A bond joins atoms within 3.8 Å. An atom is disturbed if its neighbours lie, as a root mean square, over a tenth of the shortest bond from their places in either grain.", "lattice_constants_A": [3.151, 3.151, 3.151], "energy_J_m2": 2.204, "excess_volume_A3_per_A2": 0.24, "repeat's_area_A2": 35.1, "the_boundary's_plane_is": "no mirror or glide plane", "disturbed_atoms_per_nm2": 31.3, "net_bonds_missing_per_nm2": 5.7, "shortest_distances_A": {"bicrystal": {"Mo–Mo": 2.5}, "bulk": {"Mo–Mo": 2.73}}}, "its_electrons": {"method": "r²SCAN", "percent_reflected_at_0.15_eV_below_the_Fermi_level_at_it_and_0.15_eV_above": [54, 56, 58], "least_and_most_Bader_charge_e": {"between_the_crystals": {"Mo": [-0.12, 0.09]}, "in_the_lower_crystal": {"Mo": 0.01}}}, "structure": {"repeat_in_the_plane_A": [[3.1508, 0.0, 0.0], [-1.5754, 11.1397, 0.0]], "lower_crystal": {"fills_the_heights_below_A": 3.519, "vectors_A": [[1.5754, -2.2279, 0.0], [1.5754, 2.2279, 0.0], [-1.5754, 0.0, 2.2279]], "atoms_A": [["Mo", 1.575, 4.456, 6.861]]}, "atoms_between_A": [["Mo", -0.001, 4.459, 4.631], ["Mo", 1.572, 6.686, 4.632], ["Mo", -0.001, 8.912, 4.63], ["Mo", 0.0, -0.001, 4.633], ["Mo", 1.576, 2.227, 4.635], ["Mo", 1.572, 4.464, 6.86], ["Mo", -0.001, 2.231, 6.859], ["Mo", 1.579, -0.007, 6.862], ["Mo", 1.572, 8.911, 6.86], ["Mo", -0.004, 6.69, 6.862], ["Mo", 1.57, 2.23, 9.075], ["Mo", -0.008, 4.473, 9.08], ["Mo", 0.003, -0.009, 9.086], ["Mo", 1.569, 6.698, 9.092], ["Mo", 0.002, 8.908, 9.099], ["Mo", 1.536, 4.491, 11.267], ["Mo", 0.023, 2.22, 11.276], ["Mo", 0.009, 11.13, 11.301], ["Mo", 1.582, 8.887, 11.339], ["Mo", -0.018, 6.722, 11.356], ["Mo", -0.123, 4.549, 13.378], ["Mo", 1.722, 2.186, 13.473], ["Mo", -1.567, 11.078, 13.524], ["Mo", 0.058, 8.913, 13.539], ["Mo", 1.458, 6.708, 13.82], ["Mo", 1.189, 3.869, 15.393], ["Mo", 1.185, 0.793, 15.666], ["Mo", -0.684, 8.714, 15.946], ["Mo", -0.42, 5.736, 16.406], ["Mo", 2.728, 2.521, 17.01], ["Mo", 1.106, 10.538, 17.317], ["Mo", 1.08, 7.442, 17.727], ["Mo", 1.134, 4.366, 18.307], ["Mo", 1.123, 1.207, 18.739], ["Mo", -0.478, 9.231, 19.101], ["Mo", -0.448, 6.129, 19.562], ["Mo", 2.702, 3.001, 20.054], ["Mo", 1.116, 11.009, 20.457], ["Mo", 1.108, 7.904, 20.89], ["Mo", 1.118, 4.795, 21.377], ["Mo", 1.121, 1.66, 21.826], ["Mo", -0.464, 9.676, 22.245], ["Mo", -0.459, 6.569, 22.692], ["Mo", -0.458, 3.451, 23.157], ["Mo", 2.691, 0.326, 23.589], ["Mo", 1.114, 8.352, 24.034], ["Mo", 1.115, 5.237, 24.483]], "upper_crystal": {"fills_the_heights_above_A": 24.706, "vectors_A": [[-3.1508, 0.0, 0.0], [-1.5754, -11.1397, 0.0], [0.0, -3.1191, 0.4456]], "atoms_A": [["Mo", 1.114, 4.781, 21.364]]}}, "run_times": ["r²SCAN relaxation between two leads, in our DFT code (78 atoms): 16 s on one H200.", "r²SCAN transmission in our DFT code (116 atoms): 2,727 s on one H200.", "PBEsol transmission in our DFT code (116 atoms): 1,136 s on one H200.", "LAK transmission in our DFT code (116 atoms): 290 s on one H200.", "LAK transmission in our DFT code (116 atoms): 249 s on one H100."]}